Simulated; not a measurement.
{"formula": "BiTeCl", "space_group": "P6_3mc", "property": "electric field gradients and quadrupole couplings", "method": {"name": "r²SCAN+rVV10", "program": "dft", "known_error": "In our tests on 74 crystals, 83 quadrupole couplings of various elements lay typically 10% from the measured ones, and within 25% four times in five, though small ones can be far off."}, "notes": ["The gradients are for atoms at rest. Vzz is the tensor's principal value of largest size. A coupling is the size of eQVzz/h, for the isotope's tabulated quadrupole moment Q (Stone, IAEA, INDC(NDS)-0833, 2021, and for Bi arXiv:2503.19488). The gradients are calculated with harder PAW data than usual, which can change the gradients at elements other than Bi by about a tenth.", "Spin–orbit coupling is left out, which can move the gradients at and beside Bi and Te. In our tests it moved some heavy elements' by next to nothing, and Bi's in Bi₂Se₃ by over half.", "The remaining notes are on the crystal's structure and ground state.", "Without spin–orbit coupling, the gap in r²SCAN+rVV10 of a compound of Pb, Bi or Po can be far wider than the real one, as it is in PbTe and Bi₂Te₃.", "With spin–orbit coupling a gap in r²SCAN+rVV10 is usually too narrow, so it needn't be nearer the real one than the gap without."], "structure": {"cell": {"a": 4.257, "c": 12.628}, "sites": [["Bi", "2b", "1/3", "2/3", 0], ["Te", "2b", "1/3", "2/3", 0.3619], ["Cl", "2a", 0, 0, 0.1324]], "relaxed_in": "r²SCAN+rVV10", "starting_structure": "a calculated one from the Materials Project"}, "values": {"sites": {"Bi": {"Vzz_1e21_V_per_m2": -0.36, "asymmetry": 0.0, "Vzz_axis": "along c", "isotope": "209Bi", "quadrupole_coupling_size_MHz": 3.67, "highest_NQR_line_MHz": 0.611}, "Te": {"Vzz_1e21_V_per_m2": -6.22, "asymmetry": 0.0}, "Cl": {"Vzz_1e21_V_per_m2": 0.083, "asymmetry": 0.0, "isotope": "35Cl", "quadrupole_coupling_size_MHz": 0.164, "highest_NQR_line_MHz": 0.082}}}, "ground_state": {"method": "r²SCAN+rVV10", "program": "dft", "energy_above_hull_meV_per_atom": 0, "magnetic_order": "none"}, "notes_on_the_results": {"notes": ["By Löwdin's projections, Bi's p orbital along the axis of Vzz holds 0.78 electrons, and the two across it 0.79 each on average. These counts move charge from anions to cations, so they compare only between sites with like neighbours, and to about 0.03 electron. In our tests an imbalance of under 0.2 electron followed the gradient poorly."]}, "run_times": {"this_property": ["r²SCAN+rVV10 single point with electric field gradients (6 atoms, 243 k-points, 800 eV cutoff): 31 s on 4 vCPUs (AMD EPYC).", "r²SCAN+rVV10 single point (6 atoms, 243 k-points): 23 s on 4 vCPUs (Intel Xeon).", "Together these used 3.6 vCPU-minutes."]}}